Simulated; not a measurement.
{"formula": "Ca2Al2O5", "space_group": "Ima2", "property": "spontaneous polarisation and its reversal", "method": {"name": "r²SCAN, by the Berry phase along a path from a relaxed non-polar structure, at 0 K", "program": "The DFT code, with our own scripts for that structure, the path, the branch and the barrier", "known_error": "In our tests on 22 ferroelectric phases, the polarisation at 0 K was typically 28% from the one measured at finite temperature and usually too high, by half or more in all five with barriers under 5 meV per atom. At worst it was 6.6 times the measured one in SrBi₂Ta₂O₉ and 3.5 times in Sn₂P₂S₆, or 1.9 and 2.3 times other published values, which we took up only after seeing those misses. No measurement tests the barrier or the field."}, "notes": ["The polarisation is the change from the reference, a non-polar structure halfway to the reversed crystal, on the one branch that the Berry phase follows over 6 points of a path from there to the crystal, which are interpolated and not relaxed. It is the charge that this route carries, and one that moves other atoms, or turns whole molecules, can give another size or the opposite sign.", "The reference was relaxed with its symmetry held, and is given with its own axes, origin and order of sites.", "The shifts of the crystal's sites run from the reference to the crystal, and are measured from the mean of the O atoms.", "The reference is the top of the path. Another route could be easier.", "The ideal field comes from the path's steepest slope of the energy against the polarisation, with the whole crystal turning over at once. Real crystals switch at far lower fields, by moving the walls between domains, if they don't break down first.", "Of two possible references that were found, DFT was given only the one that a learned potential, PET-OMat, chose after relaxing each itself. No value here is the potential's.", "The remaining notes are on the crystal's structure and ground state.", "The measured crystal that matches it was made under high pressure, and may be only metastable at normal pressure.", "The gap in r²SCAN is typically 20 to 30% too narrow, by our tests."], "structure": {"cell": {"a": 14.376, "b": 5.403, "c": 5.227}, "sites": [["Ca", "8c", 0.1073, 0.0245, 0], ["Al", "4a", 0, 0, 0.4937], ["Al", "4b", 0.25, 0.5745, 0.043], ["O", "4b", 0.25, 0.6364, 0.3795], ["O", "8c", 0.0103, 0.7477, 0.2448], ["O", "8c", 0.1412, 0.0561, 0.4794]], "relaxed_in": "r²SCAN", "starting_structure": "a measured one from the Crystallography Open Database"}, "values": {"spontaneous_polarisation_μC_per_cm2": 37.4, "switching_barrier_upper_bound_meV_per_atom": 96.5, "polar_well_depth_upper_bound_meV_per_atom": 96.5, "ideal_switching_field_upper_bound_MV_per_cm": 58.3, "its_components_along_the_axes_μC_per_cm2": {"c": 37.4}, "quanta_between_branches_μC_per_cm2": {"c": 41.3}, "shifts_along_the_polarisation_Å": {"Ca": 0.18, "Al1": 0.15, "Al2": 0.4, "O1": -0.45, "O2": 0.15, "O3": 0.07}, "reference_band_gap_eV": 3.78, "reference_energy_above_the_crystal_meV_per_atom": 96.5, "reference_structure": {"space_group": "Imma", "cell": {"a": 5.12, "b": 14.711, "c": 5.391}, "sites": [["Ca", "8h", 0, 0.1063, 0.4756], ["Al", "4a", 0, 0, 0], ["Al", "4e", 0, 0.25, 0.927], ["O", "4e", 0, 0.25, 0.6058], ["O", "8g", 0.25, 0.5083, 0.25], ["O", "8h", 0, 0.1409, 0.0476]]}}, "ground_state": {"method": "r²SCAN", "program": "dft", "energy_above_hull_meV_per_atom": 0, "magnetic_order": "none"}, "notes_on_the_results": {"notes": ["The path has a gap at every point that was calculated."]}, "run_times": {"this_property": ["The learned potential PET-OMat, screening of polarisation-switching paths (18 atoms, 2 paths): 15 s on 4 vCPUs (Intel Xeon).", "r²SCAN relaxation (18 atoms, 72 k-points, 9 steps): 22 s on 16 vCPUs (Intel Xeon).", "r²SCAN single point (18 atoms, 200 k-points): 10 s on 4 vCPUs (AMD EPYC).", "r²SCAN single point with band energies (18 atoms, 72 k-points, bands at 78 k-points): 6 s on 16 vCPUs (Intel Xeon).", "r²SCAN single point with band energies (18 atoms, 72 k-points, bands at 15 k-points): 6 s on 4 vCPUs (AMD EPYC).", "r²SCAN single point with Berry-phase polarisation, 6 runs (18 atoms, 5×5×5 k-mesh): 19 to 25 s each on 4 vCPUs (AMD EPYC), summing to 2.3 min.", "Together these used 19 vCPU-minutes."]}}